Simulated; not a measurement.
{"formula": "BaMg7Zn5", "space_group": "Imm2", "property": "relaxed structure and formation energy", "method": {"name": "r²SCAN", "program": "dft", "known_error": "On alloys and other crystals with few anions or none in our tests, it missed measured formation enthalpies by 0.05 eV per atom and volumes by 1.5% on average. Its competing phases and elements may have used any of our builds. Put on one zero, their energies agreed within 0.13 meV per atom in nine of ten, but about one magnetic run in fifty ended in another state."}, "notes": ["A learned potential took the relaxation's first steps, and DFT finished it. No distortion of lower symmetry was looked for, except any that an order of spins or orbitals brings, so the crystal may be unstable against one.", "The hull is built from a list of measured and predicted phases of these elements, in the same method. Most of those were relaxed by a learned potential and then loosely by DFT, which in a few left the potential's cell as it was.", "The states at the Fermi level are averaged over about 0.1 eV.", "A label such as Mg1 counts that element's sites, in the structure's order.", "The formation energy is relative to bcc Ba, hcp Mg and hcp Zn.", "Our list of phases has no other structure of this formula, so none was compared."], "structure": {"cell": {"a": 5.446, "b": 9.847, "c": 9.939}, "sites": [["Ba", "2a", 0, 0, 0], ["Mg", "2a", 0, 0, 0.3445], ["Mg", "2a", 0, 0, 0.6413], ["Mg", "2b", 0, 0.5, 0.2692], ["Mg", "4d", 0, 0.2854, 0.4991], ["Mg", "4d", 0, 0.3531, 0.9908], ["Zn", "2b", 0, 0.5, 0.7196], ["Zn", "8e", 0.2486, 0.2554, 0.7471]], "relaxed_in": "r²SCAN", "before_relaxation": {"source": "a calculated one from the Alexandria database", "space_group": "Imm2", "cell": {"a": 5.575, "b": 9.889, "c": 9.955}, "sites": [["Ba", "2a", 0, 0, 0], ["Mg", "2a", 0, 0, 0.3458], ["Mg", "2a", 0, 0, 0.6426], ["Mg", "2b", 0, 0.5, 0.2688], ["Mg", "4d", 0, 0.2846, 0.4986], ["Mg", "4d", 0, 0.3529, 0.9913], ["Zn", "2b", 0, 0.5, 0.7222], ["Zn", "8e", 0.2486, 0.2552, 0.7467]]}}, "values": {"formation_energy_eV_per_atom": -0.119, "energy_above_hull_meV_per_atom": 34, "cohesive_energy_eV_per_atom": 1.76, "band_gap_eV": 0.0, "states_at_fermi_level_per_eV_per_atom": 0.34, "unenhanced_sommerfeld_coefficient_mJ_per_K2_per_mol_of_atoms": 0.79, "density_g_per_cm3": 3.95, "volume_Å3_per_atom": 20.5, "magnetic_order": "none", "dimensions_of_bonding": 3, "is_polar": true, "nearest_neighbours_Å": {"Zn–Zn": 2.71, "Mg–Zn": 2.83, "Mg–Mg": 2.89, "Ba–Mg": 3.42}, "neighbours": {"Ba": "10 Mg at 3.42 to 3.56 Å and 10 Zn (2 at 3.49, 4 at 3.70 and 4 at 3.80 Å)", "Mg1": "6 Zn (4 at 2.93 and 2 at 2.99 Å), 7 Mg (1 at 2.95, 2 at 3.20 and 4 at 3.41 Å) and 1 Ba at 3.42 Å", "Mg2": "9 Mg at 2.95 to 3.43 Å, 4 Zn at 3.04 Å and 1 Ba at 3.56 Å", "Mg3": "4 Zn at 2.87 Å, 6 Mg (2 at 3.01, 2 at 3.11 and 2 at 3.12 Å) and 2 Ba at 3.56 Å [distorted icosahedron]", "Mg4": "5 Zn (2 at 2.83, 2 at 2.88 and 1 at 3.04 Å), 5 Mg at 3.05 to 3.20 Å and 2 Ba at 3.45 Å [distorted icosahedron]", "Mg5": "8 Mg at 2.89 to 3.43 Å, 5 Zn (2 at 2.94, 1 at 3.06 and 2 at 3.08 Å) and 1 Ba at 3.48 Å", "Zn1": "4 Zn at 2.78 Å, 6 Mg (2 at 2.99, 2 at 3.04 and 2 at 3.06 Å) and 2 Ba at 3.49 Å [distorted icosahedron]", "Zn2": "3 Zn (1 at 2.71, 1 at 2.74 and 1 at 2.78 Å), 7 Mg at 2.83 to 3.08 Å and 2 Ba at 3.70 and 3.80 Å [icosahedron]"}, "lowest_mixture_of_other_formulas": [{"formula": "BaMg9Zn2", "space_group": "I4_1/amd", "share_of_atoms": 0.543, "formation_energy_eV_per_atom": -0.113, "structure_is_from": "Alexandria"}, {"formula": "BaMg4Zn9", "space_group": "I4/mcm", "share_of_atoms": 0.443, "formation_energy_eV_per_atom": -0.204, "structure_is_by_analogy": true}, {"formula": "MgZn2", "space_group": "P6_3/mmc", "share_of_atoms": 0.014, "formation_energy_eV_per_atom": -0.165, "structure_is_from": "the Materials Project"}], "energy_above_that_mixture_meV_per_atom": 34}, "notes_on_the_results": {"notes": ["The relaxed crystal is itself among the listed phases, one from Alexandria.", "No lower state came from starting with parallel spins."]}, "run_times": {"relaxation_and_ground_state": ["The learned potential PET-MAD, first guess at the structure, which DFT may not use (13 atoms): 9 s on 4 vCPUs (Intel Xeon).", "r²SCAN single point, 2 runs (13 atoms): 20 s (144 k-points, light settings) and 27 s (45 k-points, spin-polarised) on 4 vCPUs (AMD EPYC).", "r²SCAN single point, 3 runs (13 atoms): from 12 s (144 k-points, spin-polarised, light settings) to 14 s (375 k-points) on 16 vCPUs (AMD EPYC), summing to 38 s.", "r²SCAN relaxation (13 atoms, 160 k-points, 5 steps): 9 s on 16 vCPUs (AMD EPYC).", "r²SCAN single point with band energies (13 atoms, 160 k-points, bands at 136 k-points): 22 s on 16 vCPUs (AMD EPYC).", "Together these used 22 vCPU-minutes."]}}